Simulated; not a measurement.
{"formula": "Tl3SnV2F9", "space_group": "P-3m1", "property": "refractive index and optical absorption", "method": {"name": "r²SCAN+U by independent particles, moved to HSE06's gap, without excitons, local fields, phonons or spin–orbit coupling", "program": "dft", "known_error": "We have no test on magnets, and in our tests on 54 other crystals with direct gaps over 1.2 eV, it missed the refractive index measured below the gap by 3% on average."}, "notes": ["In a magnet one shift for all transitions is crude, and those within an ion's own shell, which colour many such crystals, are missing. If p, d or f levels of Tl form a band edge, spin–orbit coupling mixes them, which can brighten a weak or forbidden transition, though not one that parity forbids.", "HSE06 can hold up moments and open a false gap in a compound that is really a metal, as many with one d electron or a mixed valence are.", "The onsets share the error of HSE06's gap. In our tests on 44 magnetic insulators of 3d metals, HSE06 missed the measured gap, mostly an edge of absorption, by 0.7 eV on average, and was usually too wide.", "Coordinates of k are in the reciprocal axes of the conventional cell.", "The remaining notes are on the crystal's structure and ground state.", "In our tests on five chlorides and bromides, the gap in r²SCAN with a U was up to 1.5 eV too narrow. We have tested no fluoride, whose gap may be several eV too narrow.", "With spin–orbit coupling a gap in r²SCAN+U is usually too narrow, so it needn't be nearer the real one than the gap without.", "r²SCAN+U can choose the wrong magnetic order, or give one to a crystal that really has none."], "caution": "Some of these results are doubtful; see the notes after them.", "values": {"refractive_index_at_long_wavelengths": 1.89, "electronic_permittivity": 3.57, "refractive_index_at_589_nm": 2.02, "refractive_index_at_589_nm_by_polarisation": {"across c": 2.01, "along c": 2.02}, "birefringence_at_long_wavelengths": 0.003, "birefringence_at_589_nm": 0.011, "abbe_number": null, "onset_of_direct_absorption_at_1_per_μm_eV": 2.08, "onset_above_band_gap_eV": 0.04, "onset_of_direct_absorption_at_10_per_μm_eV": 4.51, "direct_absorption_at_589_nm_per_μm": 1.1, "efficiency_of_an_ideal_solar_cell_0.5_μm_thick_by_direct_absorption_percent": 18.6}, "structure": {"cell": {"a": 6.077, "c": 7.689}, "sites": [["Tl", "1a", 0, 0, 0], ["Tl", "2d", "1/3", "2/3", 0.3051], ["Sn", "1b", 0, 0, 0.5], ["V", "2d", "1/3", "2/3", 0.8479], ["F", "3e", 0.5, 0, 0], ["F", "6i", 0.1735, 0.8265, 0.6931]], "relaxed_in": "r²SCAN+U (U = 1 eV on V)", "starting_structure": "a calculated one from the Alexandria database"}, "ground_state": {"method": "r²SCAN+U", "program": "dft", "energy_above_hull_meV_per_atom": 90, "magnetic_order": "antiferromagnetic"}, "notes_on_the_results": {"notes": ["Every transition is moved up by 0.81 eV, which makes the least direct gap 2.04 eV, as in HSE06. That is also its band gap.", "The transition across r²SCAN+U's least direct gap, at a point near k = (0.31, 0.31, 0.5), is weak: its Kane energy 2|p|²/m is 0.06 eV, as a mean over polarisations (0.05 across c and 0.06 along c). That is summed over the 3 transitions within about 0.03 eV of the lowest. No transition at that point up to 3.0 eV higher has a mean Kane energy of 1 eV.", "The polarisations' onsets lie close together: their spread, from where one reaches 1 per μm to where all do, is 0.01 eV.", "Up to 9 eV, the mean ε₂, smoothed by 0.1 eV, has peaks of 0.57 at 2.5 eV, 2.0 at 4.7 eV, 3.4 at 6.5 eV and 4.2 at 7.9 eV.", "Light of 589 nm lies above the direct gap, so the index there is the real part of a complex one, which we haven't tested and which can change fast with the wavelength. The mean index doesn't rise from 656 nm to 486, where it is 1.97 and 1.94, so it has no Abbe number.", "Sunlight (AM1.5G) offers 13.7 mA/cm² above the band gap of 2.04 eV, of which a film 500 nm thick on a mirror, with no reflection at its front, absorbs 11.6. With only the radiative loss of a perfect absorber with that gap, a film's efficiency would be 18.6%.", "Spin–orbit coupling, which is left out, narrows the band gap by an estimated 0.25 eV, and may move the onsets by as much. The absorption at 589 nm could then be much stronger."]}, "run_times": {"this_property": ["HSE06 single point with band energies (15 atoms, 36 k-points, bands at 4 k-points, spin-polarised): 70 s on 16 vCPUs (Intel Xeon).", "r²SCAN+U single point with independent-particle optics (15 atoms, 144 k-points, 132 bands, k·p interpolation between the k-points, spin-polarised): 2.4 min on 4 vCPUs (Intel Xeon).", "r²SCAN+U single point with independent-particle optics (15 atoms, 144 k-points, 1 k-point for the optics, 31 empty bands, spin-polarised): 1.9 min on 4 vCPUs (Intel Xeon).", "Together these used 35 vCPU-minutes."]}}